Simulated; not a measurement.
{"formula": "Ba3Pt8Au", "space_group": "R3m", "property": "Bader charges", "method": {"name": "r²SCAN, with Bader's analysis of the density", "program": "our DFT code", "known_error": "In our tests on over 100 crystals, our DFT code's and VASP's mean charges of an element differed by 0.01 e in the median, and by about 0.3 e at most, in perchlorates, where our DFT code's match a calculation with all the electrons."}, "notes": ["Sites are numbered by element in the order of the structure's list, and are given only where an element's atoms differ by 0.05 e or more.", "A Bader charge is not an oxidation state: in a salt it's usually smaller, and in an alloy it also counts how the atoms share the space.", "Our own script averages the atoms' charges, and gives any maximum of the density on a bond between two like atoms of a non-metal or metalloid to those atoms.", "Electrons between the atoms, as in an electride, count as an atom's unless the density has a maximum there.", "The values leave out spin–orbit coupling."], "values": {"mean_charges_e": {"Ba": 1.27, "Pt": -0.45, "Au": -0.17}, "charges_of_unlike_sites_e": {"Pt1": -0.32, "Pt2": -0.6, "Pt3": -0.43, "Pt4": -0.47}, "mean_basin_volumes_Å3": {"Ba": 20.9, "Pt": 19.8, "Au": 21.6}}, "structure": {"cell": {"a": 5.559, "c": 27.235}, "sites": [["Ba", "3a", 0, 0, 0], ["Ba", "3a", 0, 0, 0.1279], ["Ba", "3a", 0, 0, 0.5086], ["Pt", "3a", 0, 0, 0.315], ["Pt", "3a", 0, 0, 0.8157], ["Pt", "9b", 0.1661, 0.8339, 0.9011], ["Pt", "9b", 0.1684, 0.8316, 0.3965], ["Au", "3a", 0, 0, 0.6319]], "relaxed_in": "r²SCAN", "starting_structure": "a calculated one from the Alexandria database"}, "ground_state": {"method": "r²SCAN", "program": "our DFT code", "energy_above_hull_meV_per_atom": 69, "magnetic_order": "none"}, "run_times": {"this_property": ["Our DFT code, r²SCAN single point with Bader charges (12 atoms, 392 k-points): 74 s on 4 vCPUs (Intel Xeon)."]}}